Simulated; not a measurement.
{"formula": "TaV2Ge6", "space_group": "C222", "property": "Bader charges", "method": {"name": "r²SCAN, with Bader's analysis of the density", "program": "our DFT code", "known_error": "In our tests on over 100 crystals, our DFT code's and VASP's mean charges of an element differed by 0.01 e in the median, and by about 0.3 e at most, in perchlorates, where our DFT code's match a calculation with all the electrons."}, "notes": ["A Bader charge is not an oxidation state: in a salt it's usually smaller, and in an alloy it also counts how the atoms share the space.", "Our own script averages the atoms' charges, and gives any maximum of the density on a bond between two like atoms of a non-metal or metalloid to those atoms.", "Electrons between the atoms, as in an electride, count as an atom's unless the density has a maximum there.", "The values leave out spin–orbit coupling."], "caution": "The crystal's structure or ground state is in some doubt; see the notes after the results.", "values": {"mean_charges_e": {"Ta": 1.0, "V": 0.96, "Ge": -0.49}, "mean_basin_volumes_Å3": {"Ta": 14.6, "V": 10.8, "Ge": 16.5}}, "structure": {"cell": {"a": 4.87, "b": 8.374, "c": 6.633}, "sites": [["Ta", "2a", 0, 0, 0], ["V", "4k", 0.25, 0.25, 0.6697], ["Ge", "4g", 0, 0.3348, 0], ["Ge", "8l", 0.2447, 0.4144, 0.339]], "relaxed_in": "r²SCAN", "starting_structure": "a calculated one from the Alexandria database"}, "ground_state": {"method": "r²SCAN", "program": "our DFT code", "energy_above_hull_meV_per_atom": 92, "magnetic_order": "ferromagnetic", "kind_of_order_is_decided_in_this_method": false}, "notes_on_the_results": {"notes": ["The remaining notes are on the crystal's structure and ground state.", "The magnetic order is undecided, since the lowest states are too close to rank with confidence. DFT often gives a metal weak moments that the real one lacks, so this one's may not be real."]}, "run_times": {"this_property": ["Our DFT code, r²SCAN single point with Bader charges (9 atoms, 600 k-points, spin-polarised): 62 s on 16 vCPUs (AMD EPYC)."]}}